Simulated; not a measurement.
{"formula": "La5Sn3C", "space_group": "P6_3/mcm", "property": "Bader charges", "method": {"name": "r²SCAN, with Bader's analysis of the density", "program": "our DFT code", "known_error": "In our tests on over 100 crystals, our DFT code's and VASP's mean charges of an element differed by 0.01 e in the median, and by about 0.3 e at most, in perchlorates, where our DFT code's match a calculation with all the electrons."}, "notes": ["Sites are numbered by element in the order of the structure's list, and are given only where an element's atoms differ by 0.05 e or more.", "A Bader charge is not an oxidation state: in a salt it's usually smaller, and in an alloy it also counts how the atoms share the space.", "Our own script averages the atoms' charges, and gives any maximum of the density on a bond between two like atoms of a non-metal or metalloid to those atoms.", "Electrons between the atoms, as in an electride, count as an atom's unless the density has a maximum there.", "The values leave out spin–orbit coupling."], "caution": "The crystal's structure or ground state is in some doubt; see the notes after the results.", "structure": {"cell": {"a": 9.503, "c": 7.036}, "sites": [["La", "4d", "1/3", "2/3", 0], ["La", "6g", 0.2126, 0, 0.25], ["Sn", "6g", 0.5858, 0, 0.25], ["C", "2b", 0, 0, 0]], "relaxed_in": "r²SCAN", "starting_structure": "a calculated one from the Materials Project"}, "values": {"mean_charges_e": {"La": 1.41, "Sn": -1.7, "C": -1.96}, "charges_of_unlike_sites_e": {"La1": 1.29, "La2": 1.49}, "mean_basin_volumes_Å3": {"La": 25.2, "Sn": 43.2, "C": 19.6}}, "ground_state": {"method": "r²SCAN", "program": "our DFT code", "energy_above_hull_meV_per_atom": 47, "magnetic_order": "ferromagnetic"}, "notes_on_the_results": {"notes": ["The remaining notes are on the crystal's structure and ground state.", "DFT often gives a metal weak moments that the real one lacks, so this one's may not be real."]}, "run_times": {"this_property": ["Our DFT code, r²SCAN single point with Bader charges (18 atoms, 189 k-points, spin-polarised): 54 s on 16 vCPUs (AMD EPYC)."]}}